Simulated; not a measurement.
{"formula": "C15H12N2O4S", "space_group": "P-1", "property": "orbital make-up of the electronic states", "method": {"name": "r²SCAN+rVV10, with Löwdin's projections of the states", "program": "our DFT code", "known_error": "In our tests on 61 crystals, our DFT code and VASP agreed within 0.05 eV on a centre and 1 point on a share nine times in ten, but another choice of orbitals often changes a share by 10 to 60% of itself, and typically moves a centre by 0.1 eV, or by 0.3 for an early metal's d and 0.7 for a metal's p."}, "notes": ["Our DFT code projects the states on free atoms' orbitals, made orthogonal by Löwdin's method, and our own script averages over energy, so counts and shares are approximate.", "A shell's centre is the mean energy of the middle 80% of its filled states, over all its element's atoms, and its marks are the means around their 10% and 90% points. Its count includes its share of the bonds, so a formally empty shell has one too.", "What a shell has below the lowest energy that is counted, as in the 2s bands of N, O and F, is left out, so its count can be short.", "Energies are from the valence-band top, and states are counted down to −12 eV. A shell may have gaps between its marks, so its centre is a mean and needn't be a level. Weight in a distant band can pull a mark far out, and the centre too.", "The shares of the highest filled and the lowest empty state are means over any states that are degenerate with them. Those within 0.3 eV can differ, since a flatter band nearby can outweigh that state.", "The rest of the states lies in shells that aren't named, such as most elements' outer s, or in no orbital, as between the atoms."], "caution": "The crystal's structure or ground state is in some doubt; see the notes after the results.", "values": {"filled_shells": {"C 2p": {"electrons_per_atom": 2.5, "centre_eV": -6.22, "lower_mark_eV": -9.9, "upper_mark_eV": -1.8}, "H 1s": {"electrons_per_atom": 0.6, "centre_eV": -6.75, "lower_mark_eV": -9.9, "upper_mark_eV": -3.9}, "O 2p": {"electrons_per_atom": 4.1, "centre_eV": -5.69, "lower_mark_eV": -9.4, "upper_mark_eV": -2.0}, "N 2p": {"electrons_per_atom": 3.5, "centre_eV": -5.5, "lower_mark_eV": -9.4, "upper_mark_eV": -2.4}, "S 3p": {"electrons_per_atom": 3.7, "centre_eV": -4.37, "lower_mark_eV": -7.4, "upper_mark_eV": -1.1}}, "shares_within_0.3_eV_of_the_valence_band_top_percent": {"C 2p": 82, "O 2p": 10, "N 2p": 5, "H 1s": 1, "S 3p": 1, "the rest": 2}, "shares_within_0.3_eV_of_the_conduction_band_bottom_percent": {"C 2p": 75, "N 2p": 13, "O 2p": 4, "S 3p": 3, "H 1s": 1, "the rest": 4}, "shares_of_the_highest_filled_state_percent": {"C 2p": 82, "O 2p": 10, "N 2p": 4, "H 1s": 1, "S 3p": 1, "the rest": 2}, "shares_of_the_lowest_empty_state_percent": {"C 2p": 76, "N 2p": 13, "O 2p": 5, "S 3p": 1, "H 1s": 1, "the rest": 4}}, "structure": {"cell": {"a": 7.986, "b": 9.456, "c": 10.066, "alpha": 106.45, "beta": 96.96, "gamma": 113.54}, "sites": [["C", "2i", 0.0096, 0.2613, 0.1263], ["C", "2i", 0.0694, 0.4341, 0.1944], ["C", "2i", 0.0843, 0.2251, 0.0133], ["C", "2i", 0.1357, 0.7843, 0.6924], ["C", "2i", 0.1582, 0.631, 0.6806], ["C", "2i", 0.1915, 0.5299, 0.1329], ["C", "2i", 0.2114, 0.1751, 0.6438], ["C", "2i", 0.2614, 0.8175, 0.2819], ["C", "2i", 0.2762, 0.7069, 0.1665], ["C", "2i", 0.295, 0.0904, 0.4358], ["C", "2i", 0.3091, 0.9852, 0.3121], ["C", "2i", 0.3314, 0.2414, 0.4203], ["C", "2i", 0.3441, 0.3486, 0.6563], ["C", "2i", 0.3708, 0.2306, 0.2885], ["C", "2i", 0.3844, 0.7681, 0.0761], ["H", "2i", 0.0142, 0.7562, 0.6082], ["H", "2i", 0.0674, 0.1061, 0.9464], ["H", "2i", 0.0642, 0.1464, 0.6009], ["H", "2i", 0.179, 0.5783, 0.5765], ["H", "2i", 0.1987, 0.769, 0.359], ["H", "2i", 0.2285, 0.1618, 0.748], ["H", "2i", 0.2636, 0.8792, 0.6844], ["H", "2i", 0.2778, 0.661, 0.7668], ["H", "2i", 0.3095, 0.4368, 0.7278], ["H", "2i", 0.3787, 0.0415, 0.1264], ["H", "2i", 0.4024, 0.3177, 0.2344], ["H", "2i", 0.4914, 0.377, 0.6981], ["O", "2i", 0.0102, 0.4961, 0.3082], ["O", "2i", 0.1097, 0.8548, 0.8307], ["O", "2i", 0.2528, 0.0529, 0.5511], ["O", "2i", 0.3237, 0.3689, 0.52], ["N", "2i", 0.3578, 0.0777, 0.2251], ["N", "2i", 0.4809, 0.8203, 1.0066], ["S", "2i", 0.231, 0.4026, 0.9921]], "relaxed_in": "r²SCAN+rVV10", "starting_structure": "a measured one from the Crystallography Open Database"}, "ground_state": {"method": "r²SCAN+rVV10", "program": "our DFT code", "energy_above_hull_meV_per_atom": 336, "magnetic_order": "none"}, "notes_on_the_results": {"notes": ["The remaining notes are on the crystal's structure and ground state.", "In our tests on crystals of molecules, so narrow a gap in r²SCAN+rVV10 was typically 25 to 40% narrower than HSE06's, which may itself be too narrow."]}, "run_times": {"this_property": ["Our DFT code, r²SCAN+rVV10 single point with density of states (68 atoms, 36 k-points, 336-point k-mesh for the density of states): 2.5 min on 16 vCPUs (AMD EPYC)."]}}